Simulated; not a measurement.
{"formula": "AgAu5Zn8", "space_group": "I-4", "property": "Mössbauer parameters", "of": {"nucleus": "197Au"}, "method": {"name": "r²SCAN", "program": "dft", "known_error": "Those of linear gold(I) were 11 to 38% too small, and those of square-planar gold(III) up to 1.9 mm/s off, most of all where the measured one is near zero."}, "notes": ["Spin–orbit coupling is left out, which can move the gradients at and beside Au. In our tests it moved some heavy elements' by next to nothing, and Bi's in Bi₂Se₃ by over half.", "Where the asymmetry is near 1, the signs and Vzz's axis say little.", "The line was fitted to shifts from −1.47 to +2.45 mm/s, so one outside that range may be further off."], "caution": "Some of these results are doubtful; see the notes after them.", "values": {"sites": {"Au1": {"isomer_shift_mm_per_s": null, "quadrupole_splitting_mm_per_s": -0.96, "Vzz_1e21_V_per_m2": -9.08, "asymmetry": 0, "Vzz_axis": "along c"}, "Au2": {"isomer_shift_mm_per_s": null, "quadrupole_splitting_mm_per_s": 0.94, "Vzz_1e21_V_per_m2": 7.83, "asymmetry": 0.9, "Vzz_axis": "at 85° to its shortest bond (to Zn)"}}}, "structure": {"cell": {"a": 7.359, "c": 8.456}, "sites": [["Ag", "2a", 0, 0, 0], ["Au", "2c", 0, 0.5, 0.25], ["Au", "8g", 0.1399, 0.2842, 0.6677], ["Zn", "8g", 0.0726, 0.1666, 0.3536], ["Zn", "8g", 0.0981, 0.3402, 0.986]], "relaxed_in": "r²SCAN", "starting_structure": "a calculated one from the Alexandria database"}, "ground_state": {"method": "r²SCAN", "program": "dft", "energy_above_hull_meV_per_atom": 72, "magnetic_order": "none"}, "notes_on_the_results": {"notes": ["The parameters are for atoms at rest. Velocities are for the γ ray of 77.3 keV. The splitting has the sign of eQVzz, for the ground level's tabulated quadrupole moment Q of +547 mb (Stone, IAEA, INDC(NDS)-0833, 2021). A site's number counts its element's sites in the structure's order.", "At Au1 the isomer shift comes out as +4.29 mm/s.", "At Au1, a coarser mesh of k-points changes the quadrupole splitting by 0.10 mm/s.", "At Au2 the isomer shift comes out as +2.72 mm/s.", "At Au2, a coarser mesh of k-points changes the quadrupole splitting by 0.05 mm/s.", "By Löwdin's projections in the DFT code, Au1's d orbitals hold 9.79 electrons, and dxy + dx²−y² − (dxz + dyz)/2 − dz² is +0.02, with z along the axis of Vzz; Au2's d orbitals hold 9.77 electrons, and dxy + dx²−y² − (dxz + dyz)/2 − dz² is −0.01, with z along the axis of Vzz. These counts move charge from anions to cations, so they compare only between sites with like neighbours, and to about 0.03 electron. A positive imbalance makes Vzz more positive, but uneven p orbitals, which aren't counted, often outweigh it.", "The isomer shift is against a source in Pt, from the density at the nucleus by a straight line that is fitted to the measured shifts of 12 sites. It misses those by nearly a fifth of their range, so the shift isn't given as a value."]}, "run_times": {"this_property": ["r²SCAN single point with electric field gradients (14 atoms, 864 k-points): 3.6 min on 4 vCPUs (Intel Xeon).", "r²SCAN single point with electric field gradients on a coarser k-mesh as a check (14 atoms, 384 k-points): 25 s on 4 vCPUs (Intel Xeon).", "r²SCAN single point (14 atoms, 384 k-points): 35 s on 16 vCPUs (Intel Xeon).", "Together these used 25 vCPU-minutes."]}}